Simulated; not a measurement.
{"formula": "Li8Nb2O9", "space_group": "P-1", "property": "spin–orbit splittings at the band edges", "method": {"name": "r²SCAN with spin–orbit coupling", "program": "dft", "known_error": "In our tests on 11 semiconductors with no atom heavier than tellurium, r²SCAN's split-off energies were typically 5% under the measured ones (in Carrier and Wei, arXiv:cond-mat/0403409), while its gaps are usually too narrow, and its spin splittings have had only one test against measurement (Sakano et al., arXiv:1205.3005)."}, "notes": ["The bands, and so the gap, were made self-consistent with spin–orbit coupling, with no atom moved.", "The crystal has an inversion, which with time reversal keeps every level twofold, so no band's spins are split.", "Coordinates of k are in the reciprocal axes of the conventional cell.", "The remaining notes are on the crystal's structure and ground state.", "In a wide-gap oxide of Ti, V, Nb, Ta, Mo or W, the gap in r²SCAN is typically 0 to 15% below the measured edge of absorption, by our tests."], "values": {"r²SCAN_gap_without_the_coupling_eV": 3.88, "r²SCAN_gap_with_the_coupling_eV": 3.87, "valence_top_at": "zone-boundary point k = (0, 0.5, −0.5)", "conduction_bottom_at": "Γ", "valence_spin_splitting_meV": 0, "valence_spin_splitting_coefficient_α_eV_Å": 0, "conduction_spin_splitting_meV": 0, "conduction_spin_splitting_coefficient_α_eV_Å": 0}, "structure": {"cell": {"a": 5.845, "b": 8.763, "c": 15.144, "alpha": 87.15, "beta": 79.16, "gamma": 70.65}, "sites": [["Li", "2i", 0.0216, 0.1257, 0.0429], ["Li", "2i", 0.0672, 0.6216, 0.462], ["Li", "2i", 0.0913, 0.8776, 0.7368], ["Li", "2i", 0.0957, 0.4083, 0.1429], ["Li", "2i", 0.1705, 0.6239, 0.2383], ["Li", "2i", 0.1751, 0.8702, 0.5372], ["Li", "2i", 0.2056, 0.3732, 0.9605], ["Li", "2i", 0.2445, 0.909, 0.3459], ["Li", "2i", 0.2856, 0.6274, 0.0498], ["Li", "2i", 0.2897, 0.3758, 0.7625], ["Li", "2i", 0.3297, 0.1289, 0.4456], ["Li", "2i", 0.3684, 0.8394, 0.1599], ["Li", "2i", 0.416, 0.3789, 0.5235], ["Li", "2i", 0.4395, 0.8771, 0.9781], ["Li", "2i", 0.4496, 0.1246, 0.261], ["Li", "2i", 0.4741, 0.6589, 0.6483], ["Nb", "2i", 0.0065, 0.3735, 0.3498], ["Nb", "2i", 0.1413, 0.1245, 0.8565], ["Nb", "2i", 0.2426, 0.1274, 0.6385], ["Nb", "2i", 0.3924, 0.6237, 0.8553], ["O", "2i", 0.0229, 0.3555, 0.8567], ["O", "2i", 0.0367, 0.1369, 0.5546], ["O", "2i", 0.0422, 0.8739, 0.2523], ["O", "2i", 0.1005, 0.6342, 0.9404], ["O", "2i", 0.1034, 0.3764, 0.6574], ["O", "2i", 0.1302, 0.1431, 0.3436], ["O", "2i", 0.1462, 0.8877, 0.0629], ["O", "2i", 0.193, 0.6235, 0.7494], ["O", "2i", 0.2053, 0.3842, 0.4365], ["O", "2i", 0.2638, 0.8731, 0.8429], ["O", "2i", 0.2775, 0.6142, 0.5593], ["O", "2i", 0.3094, 0.3725, 0.2471], ["O", "2i", 0.3401, 0.113, 0.9437], ["O", "2i", 0.359, 0.8961, 0.643], ["O", "2i", 0.4217, 0.364, 0.0563], ["O", "2i", 0.4238, 0.1251, 0.7506], ["O", "2i", 0.4747, 0.8575, 0.441], ["O", "2i", 0.4882, 0.6059, 0.1558]], "relaxed_in": "r²SCAN", "starting_structure": "a calculated one from the Materials Project"}, "ground_state": {"method": "r²SCAN", "program": "dft", "energy_above_hull_meV_per_atom": 0, "magnetic_order": "none"}, "notes_on_the_results": {"notes": ["Without the coupling, neither edge is a threefold level that lies clear of the other bands, so no split-off energy is given."]}, "run_times": {"this_property": ["r²SCAN+SOC single point with band energies (76 atoms, 16 k-points, with a search for the band edges over many further k-points): 73 s on 16 vCPUs (AMD EPYC)."]}}